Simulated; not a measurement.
{"formula": "CaPtGe", "space_group": "Imm2", "property": "optical response and colour of a metal", "method": {"name": "r²SCAN", "program": "dft", "known_error": "In our tests on 21 metals, its reflectance near 633 nm missed the measured one by 4 percentage points in the median, but by 19 to 28 in copper, TiN and AuAl₂, and in an earlier test by 38 in VN."}, "notes": ["The spectrum is that of independent particles, without local fields or spin–orbit coupling. The free electrons' damping isn't calculated, but taken as 0.1 eV. The transitions between bands are smeared by 0.1 eV, and their lifetimes, which would smooth peaks and dips, are left out.", "A reflectance is a flat surface's at normal incidence, and the colour is that of its mirror reflection in daylight. They and ε are means over polarisations. The film is free-standing and has that mean ε, and the sunlight is AM1.5G. The sphere is far smaller than the wavelength, and a value for a range is a mean over photon energy.", "The lowest plasmon is taken as the first energy at which ε₁ rises through zero with an ε₂ under 2, or under 5 if that zero is sharp. The strongest peak of energy loss can lie far higher. Over 8 eV ε₁ often grazes zero, so the plasmon can be many eV wide, and another zero could have counted. Its energy hasn't been tested against measurement."], "structure": {"cell": {"a": 4.333, "b": 7.324, "c": 7.48}, "sites": [["Ca", "2a", 0, 0, 0], ["Ca", "2b", 0, 0.5, 0.0968], ["Pt", "4d", 0, 0.2084, 0.3866], ["Ge", "4d", 0, 0.312, 0.7137]], "relaxed_in": "r²SCAN", "starting_structure": "a calculated one from the Open Quantum Materials Database"}, "values": {"unscreened_plasma_energy_of_free_electrons_eV": 4.29, "least_unscreened_plasma_energy_over_polarisations_eV": 2.12, "polarisation_of_plasmon_and_onset": "along a", "lowest_plasmon_eV": 12.95, "interband_onset_eV": null, "reflectance_percent": {"450 nm": 43, "550 nm": 59, "633 nm": 63, "650 nm": 62}, "permittivity_at_633_nm": {"ε1": -4.4, "ε2": 19}, "interband_ε2": {"0.5 eV": 18, "0.75 eV": 13, "1 eV": 11, "1.25 eV": 21, "1.5 eV": 26, "2 eV": 17, "3 eV": 8.5, "5 eV": 7.6}, "plasmonic_quality_−ε1/ε2_at_633_nm": 0.23, "colour_CIELAB": {"L*": 81, "a*": 0, "b*": 15, "C*": 15}, "sunlight_absorbed_by_an_opaque_piece_percent": 43, "daylight_through_a_10_nm_film_percent": 29, "width_of_hyperbolic_range_eV": 0.4, "absorption_of_a_small_sphere_in_water_um2_per_um3": {"400 to 700 nm": 22, "700 to 1350 nm": 4.5}, "mean_interband_ε2_from_800_to_2500_nm": 17}, "ground_state": {"method": "r²SCAN", "program": "dft", "energy_above_hull_meV_per_atom": 0, "magnetic_order": "none"}, "notes_on_the_results": {"notes": ["The free electrons' plasma energy is 4.29 eV (5.7 along a, 2.1 along b and 4.2 along c). The plasmon is given for light polarised along a, where the crystal conducts best. That polarisation's ε₁ first rises through zero at 1.07 eV, but with an ε₂ of 24 that is too damped to count as a plasmon. The lowest zero that is sharp, or has little loss, is the plasmon at 12.95 eV. By axis, the lowest plasmons are: none under 8 eV (a zero at 1.07 eV is too damped) along a, 3.88 eV (a zero at 0.46 eV is too damped) along b and none under 8 eV (a zero at 1.10 eV is too damped) along c.", "Up to 8 eV, the mean ε₂ of the transitions between bands has local peaks of 26 at 1.5 eV and 8.4 at 4.5 eV. For light polarised along a, the ε₂ of the transitions between bands is already over 1 at 0.3 eV, the lowest energy that is looked at, so no onset is given. A clear window, in which it stays under 1 just above the plasmon, is looked for only where the plasmon lies under 5 eV.", "At 633 nm, by axis, ε is −14 + 13i along a, 9.0 + 26i along b and −8.4 + 19i along c. Depending on the polarisation, it reflects 72% along a, 54% along b and 63% along c, a contrast of 19 points by the unrounded values.", "Between 0.5 and 5 eV, a small sphere of it in water absorbs with its most prominent peak at 3.75 eV, where its cross-section for each volume is 50 μm² per μm³ and ε is −1.7 + 4.6i for the polarisation that absorbs most. The sphere's plasmon needs ε₁ near −3.5 and a small ε₂.", "From 0.57 eV to 0.97 eV the crystal is hyperbolic: ε₁ is negative for one polarisation and positive for another, and in both larger in size than ε₂. The loss matters least at 0.76 eV, where ε is −33 + 24i along a, 13 + 6.1i along b and −35 + 20i along c. Its lower end is set by the positive ε₁, and just beyond it ε is 7.6 + 8.0i along b. Its upper end is set by the negative ε₁, and just beyond it ε is −11 + 11i along c."]}, "run_times": {"this_property": ["r²SCAN single point with independent-particle optics (6 atoms, 500 k-points, 250-point k-mesh for the optics, 98 bands, k·p interpolation between the k-points): 90 s on 4 vCPUs (AMD EPYC)."]}}